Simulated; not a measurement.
{"material": "amorphous AlPO₄ on SiGe₃", "family": "amorphous insulators on silicon, germanium and other cubic channels", "design": {"channel": "SiGe3", "host": "Al", "guest": "P", "share": 0.5, "nitrogen": 0}, "what": "one periodic stack of amorphous AlPO₄ and SiGe₃(001), with two interfaces", "formula": "Al23Ge64O108P23Si24", "method": "A stack is periodic, with two abrupt interfaces on SiGe₃(001), and has no native oxide, interlayer, hydrogen or fixed charge. The insulator has just enough extra anions to take the electrons of the faces' cut bonds. The channel is an unstrained, ordered cell of eight atoms, and not a random alloy. The insulator was melted and quenched between the faces by the learned potential PET-MAD, with every mass set to 25 u, under restraints that keep the channel whole, its back bonds free of anions, the anions apart and the film unpolarised. Then r²SCAN relaxed it for up to about eight steps at one k-point, with the channel's inner planes held, and lined up the two sides by the potentials at their atoms. The insulator's edges are medians over 6 cells of the glass alone, which PET-MAD quenched and r²SCAN relaxed. They are from PBE0 with 1/ε∞ of exact exchange, in one snapshot of PET-MAD's zero-point and 300 K vibrations. The channel's edges are HSE06's at r²SCAN's lattice, with the valence edge raised as spin–orbit coupling raises r²SCAN's. The code is our DFT code, but for the channel's lattice and spin–orbit shift and the glass's ε∞, which are VASP's.", "check_against_measurements": {"summary": "This method failed its check, against internal photoemission from one group on 12 channels and photoemission from seven groups on silicon. Between channels, a change in the insulator's conduction edge over the channel's valence edge was 0.68 eV off (root mean square), where 0.5 was allowed and predicting no change gives 0.70. A change of insulator was 0.69 eV off for electrons, against 0.64, and 0.87 for holes, against 0.92. Without silica, both were about twice as far off as predicting no change. Against internal photoemission, the conduction edges of insulators other than silica lay 0.5 eV too low on silicon, on average, and 0.5 eV too high on germanium. Barriers for holes were 0.7 eV too high on average, and Al₂O₃'s and HfO₂'s on silicon 0.9 to 2.3 eV too high. Nine of the alloy channels weren't compared, SiGe among them. The channel's gap, which the barrier for electrons subtracts, is unchecked, as are the density, the permittivity and the bonds.", "properties": {}}, "caveats": ["The potential feels no long-range field, and it sets where the ions near the interface end up, and so the interface's dipole. Melting eight pairs again in r²SCAN moved their mean barriers by up to 0.7 eV, and the standard errors leave that out.", "A stack has a gap if r²SCAN gives it over 0.3 eV at its one k-point. The others are averaged in, and the mean is unsound if they are the majority.", "By our own rule, a cell is partly crystallised if its cations' strongest Bragg peak is over half a perfect crystal's. Glassy ones have 0.15 to 0.4 of it, and some lie between.", "The hybrid's gaps of these glasses can miss those of real films by about 2 eV either way. Silica's is 9.9 eV against a measured 8.9 (Afanas'ev and Stesmans, 2000)."], "this_stack": {"electron_barrier_ev": 2.794, "hole_barrier_ev": 5.454, "r2scan_gap_at_one_k_point_ev": 1.167}, "mean_of_all_stacks": {"electron_barrier_ev": 3.928, "hole_barrier_ev": 4.32, "percent_with_a_gap": 50.0}, "partly_crystallised": false, "strongest_bragg_peak_of_the_cations": 0.243, "mean_atom_of_the_channel_faces": {"bonds_to_insulator_anions": 2.125, "bonds_to_insulator_cations": 0.062, "bonds_along_the_face": 0.0, "share_with_under_four_bonds": 0.0}, "largest_force_left_ev_angstrom": 0.076, "quench_ps": 13.8, "structure_from_learned_potential": {"lattice_angstrom": [[11.229, 0.0, 0.0], [0.0, 11.229, 0.0], [0.0, 0.0, 34.825]], "sites_fractional": [["Ge", 0.965, 0.9752, 0.4033], ["Ge", 0.2647, 0.288, 0.4034], ["Ge", 0.0046, 0.5359, 0.4027], ["Ge", 0.2395, 0.7508, 0.392], ["Ge", 0.5314, 0.0362, 0.4032], ["Ge", 0.7392, 0.2503, 0.3999], ["Ge", 0.4936, 0.4809, 0.4013], ["Ge", 0.7458, 0.7699, 0.4051], ["Ge", 0.3666, 0.1261, 0.3664], ["Ge", 0.3834, 0.6238, 0.3607], ["Ge", 0.8684, 0.1228, 0.362], ["Ge", 0.8534, 0.6281, 0.3629], ["Si", 0.1206, 0.3897, 0.3634], ["Si", 0.1142, 0.8869, 0.3601], ["Si", 0.6245, 0.3763, 0.3587], ["Si", 0.6288, 0.8912, 0.3612], ["Si", 0.2479, 0.0023, 0.3237], ["Si", 0.2499, 0.5021, 0.3227], ["Si", 0.7519, 0.0016, 0.3208], ["Si", 0.7464, 0.4975, 0.3216], ["Ge", 0.0021, 0.2522, 0.3248], ["Ge", 0.9941, 0.75, 0.3232], ["Ge", 0.4959, 0.2473, 0.3232], ["Ge", 0.5066, 0.7573, 0.3232], ["Ge", 0.1264, 0.1236, 0.2821], ["Ge", 0.3736, 0.3764, 0.2821], ["Ge", 0.1264, 0.6236, 0.2821], ["Ge", 0.3736, 0.8764, 0.2821], ["Ge", 0.6264, 0.1236, 0.2821], ["Ge", 0.8736, 0.3764, 0.2821], ["Ge", 0.6264, 0.6236, 0.2821], ["Ge", 0.8736, 0.8764, 0.2821], ["Ge", 0.0014, 0.9986, 0.2409], ["Ge", 0.2486, 0.2514, 0.2409], ["Ge", 0.0014, 0.4986, 0.2409], ["Ge", 0.2486, 0.7514, 0.2409], ["Ge", 0.5014, 0.9986, 0.2409], ["Ge", 0.7486, 0.2514, 0.2409], ["Ge", 0.5014, 0.4986, 0.2409], ["Ge", 0.7486, 0.7514, 0.2409], ["Ge", 0.3736, 0.1236, 0.2006], ["Ge", 0.3736, 0.6236, 0.2006], ["Ge", 0.8736, 0.1236, 0.2006], ["Ge", 0.8736, 0.6236, 0.2006], ["Si", 0.1264, 0.3764, 0.2006], ["Si", 0.1264, 0.8764, 0.2006], ["Si", 0.6264, 0.3764, 0.2006], ["Si", 0.6264, 0.8764, 0.2006], ["Si", 0.2486, 0.9986, 0.1612], ["Si", 0.2486, 0.4986, 0.1612], ["Si", 0.7486, 0.9986, 0.1612], ["Si", 0.7486, 0.4986, 0.1612], ["Ge", 0.0014, 0.2514, 0.1612], ["Ge", 0.0014, 0.7514, 0.1612], ["Ge", 0.5014, 0.2514, 0.1612], ["Ge", 0.5014, 0.7514, 0.1612], ["Ge", 0.1264, 0.1236, 0.1209], ["Ge", 0.3736, 0.3764, 0.1209], ["Ge", 0.1264, 0.6236, 0.1209], ["Ge", 0.3736, 0.8764, 0.1209], ["Ge", 0.6264, 0.1236, 0.1209], ["Ge", 0.8736, 0.3764, 0.1209], ["Ge", 0.6264, 0.6236, 0.1209], ["Ge", 0.8736, 0.8764, 0.1209], ["Ge", 0.0041, 0.9954, 0.0807], ["Ge", 0.2573, 0.2477, 0.0768], ["Ge", 0.0047, 0.5011, 0.0764], ["Ge", 0.257, 0.7468, 0.0789], ["Ge", 0.5045, 0.9953, 0.0756], ["Ge", 0.7431, 0.2573, 0.0812], ["Ge", 0.4944, 0.5032, 0.0831], ["Ge", 0.7532, 0.7484, 0.0778], ["Ge", 0.381, 0.1177, 0.0321], ["Ge", 0.3594, 0.5961, 0.0392], ["Ge", 0.877, 0.1341, 0.044], ["Ge", 0.8729, 0.6201, 0.0341], ["Si", 0.1482, 0.39, 0.0366], ["Si", 0.1457, 0.8885, 0.0414], ["Si", 0.6166, 0.3844, 0.0446], ["Si", 0.6322, 0.8688, 0.0348], ["Si", 0.2301, 0.0181, 0.993], ["Si", 0.2709, 0.4432, 0.9818], ["Si", 0.7641, 0.9604, 0.9894], ["Si", 0.7205, 0.4999, 0.0008], ["Ge", 0.0366, 0.2317, 0.0094], ["Ge", 0.9989, 0.7883, 0.0061], ["Ge", 0.502, 0.2698, 0.9984], ["Ge", 0.5194, 0.7011, 0.006], ["O", 0.9056, 0.2824, 0.7547], ["O", 0.2623, 0.201, 0.5926], ["O", 0.0215, 0.3297, 0.4872], ["O", 0.5027, 0.0874, 0.545], ["Al", 0.7483, 0.2734, 0.8664], ["Al", 0.2089, 0.9494, 0.8244], ["P", 0.4824, 0.9056, 0.8081], ["O", 0.3971, 0.4831, 0.8309], ["Al", 0.9041, 0.7701, 0.8552], ["O", 0.7821, 0.384, 0.5147], ["O", 0.6426, 0.997, 0.5921], ["O", 0.2735, 0.7411, 0.9105], ["O", 0.04, 0.2712, 0.9008], ["O", 0.3925, 0.3691, 0.9765], ["O", 0.0223, 0.2927, 0.8146], ["O", 0.1996, 0.46, 0.4772], ["O", 0.7969, 0.864, 0.8777], ["O", 0.3029, 0.9951, 0.5632], ["O", 0.597, 0.2297, 0.9598], ["O", 0.222, 0.7048, 0.4846], ["O", 0.4655, 0.2266, 0.83], ["O", 0.2865, 0.8398, 0.4323], ["P", 0.8891, 0.313, 0.7985], ["Al", 0.9779, 0.6987, 0.9281], ["O", 0.0636, 0.6624, 0.689], ["O", 0.9295, 0.6494, 0.7547], ["P", 0.1481, 0.5954, 0.5795], ["O", 0.5002, 0.8077, 0.8374], ["O", 0.1088, 0.827, 0.641], ["Al", 0.7071, 0.5158, 0.8189], ["O", 0.8243, 0.5365, 0.5646], ["O", 0.441, 0.08, 0.614], ["P", 0.1719, 0.3139, 0.9104], ["O", 0.8934, 0.7994, 0.8063], ["O", 0.4468, 0.6009, 0.9085], ["O", 0.8337, 0.7495, 0.9377], ["O", 0.3281, 0.8008, 0.633], ["O", 0.247, 0.9, 0.6945], ["O", 0.2155, 0.282, 0.5194], ["P", 0.7455, 0.8323, 0.9171], ["O", 0.4199, 0.4669, 0.7356], ["P", 0.0549, 0.6998, 0.6475], ["O", 0.7624, 0.7712, 0.575], ["P", 0.8377, 0.7282, 0.7734], ["O", 0.5767, 0.5275, 0.4396], ["O", 0.2775, 0.5685, 0.9547], ["O", 0.8218, 0.3169, 0.436], ["O", 0.4398, 0.7146, 0.4639], ["O", 0.1373, 0.6072, 0.6259], ["O", 0.1322, 0.8129, 0.813], ["O", 0.8512, 0.6152, 0.8596], ["P", 0.2409, 0.8843, 0.6532], ["O", 0.202, 0.4076, 0.881], ["O", 0.1527, 0.1002, 0.81], ["Al", 0.2652, 0.3338, 0.5639], ["O", 0.7782, 0.1072, 0.9951], ["O", 0.3139, 0.7027, 0.8209], ["O", 0.4809, 0.8283, 0.5719], ["Al", 0.6441, 0.8608, 0.5663], ["O", 0.1198, 0.2317, 0.7528], ["O", 0.5527, 0.0216, 0.8228], ["O", 0.944, 0.2379, 0.9641], ["O", 0.6193, 0.4567, 0.5585], ["O", 0.7664, 0.991, 0.4597], ["O", 0.432, 0.0692, 0.8815], ["P", 0.4876, 0.5064, 0.5566], ["Al", 0.5118, 0.3762, 0.8226], ["O", 0.1801, 0.6644, 0.7615], ["O", 0.3526, 0.9481, 0.8044], ["Al", 0.7516, 0.2429, 0.9635], ["O", 0.865, 0.148, 0.4981], ["O", 0.9325, 0.6954, 0.6301], ["O", 0.6083, 0.2238, 0.5941], ["Al", 0.1339, 0.595, 0.4641], ["P", 0.0254, 0.3157, 0.7291], ["O", 0.8172, 0.2238, 0.8213], ["O", 0.4243, 0.7449, 0.9632], ["O", 0.5181, 0.9629, 0.4463], ["P", 0.882, 0.0196, 0.4835], ["O", 0.5972, 0.6006, 0.8489], ["Al", 0.4582, 0.6478, 0.8282], ["P", 0.9544, 0.1802, 0.9236], ["O", 0.4744, 0.5694, 0.5183], ["O", 0.8964, 0.9087, 0.9952], ["O", 0.5919, 0.4516, 0.7822], ["O", 0.984, 0.0334, 0.45], ["O", 0.6086, 0.6046, 0.725], ["O", 0.0326, 0.6431, 0.563], ["Al", 0.8776, 0.6758, 0.5809], ["O", 0.9864, 0.552, 0.4524], ["O", 0.5959, 0.8893, 0.5179], ["P", 0.1904, 0.6895, 0.8047], ["Al", 0.2432, 0.4534, 0.8349], ["O", 0.627, 0.7688, 0.913], ["O", 0.0286, 0.7773, 0.8868], ["O", 0.819, 0.2067, 0.9124], ["P", 0.1553, 0.3318, 0.4838], ["O", 0.6362, 0.1584, 0.8716], ["O", 0.9139, 0.9291, 0.512], ["O", 0.7257, 0.5355, 0.9124], ["Al", 0.3857, 0.7258, 0.592], ["O", 0.2069, 0.9557, 0.8755], ["O", 0.857, 0.3962, 0.8765], ["P", 0.7356, 0.4943, 0.5348], ["O", 0.235, 0.3144, 0.8091], ["Al", 0.4396, 0.942, 0.5361], ["O", 0.4934, 0.6463, 0.7779], ["Al", 0.1579, 0.8507, 0.9144], ["P", 0.8472, 0.5198, 0.8931], ["P", 0.3272, 0.7846, 0.472], ["O", 0.235, 0.0106, 0.6311], ["O", 0.468, 0.5905, 0.5908], ["O", 0.6725, 0.7583, 0.451], ["O", 0.3806, 0.3825, 0.4186], ["O", 0.6161, 0.1644, 0.4162], ["P", 0.312, 0.0744, 0.598], ["O", 0.2507, 0.2047, 0.9073], ["O", 0.6499, 0.3827, 0.8466], ["Al", 0.618, 0.7375, 0.7564], ["O", 0.5415, 0.8734, 0.77], ["Al", 0.601, 0.6206, 0.8991], ["O", 0.7636, 0.8027, 0.7455], ["O", 0.9533, 0.547, 0.9199], ["O", 0.1712, 0.463, 0.5733], ["O", 0.1344, 0.1256, 0.9875], ["Al", 0.5703, 0.6282, 0.4777], ["O", 0.4058, 0.399, 0.5604], ["O", 0.9933, 0.0571, 0.9178], ["O", 0.7271, 0.9445, 0.9427], ["O", 0.7762, 0.3936, 0.9749], ["Al", 0.2922, 0.0555, 0.904], ["O", 0.2481, 0.9709, 0.9462], ["O", 0.344, 0.8843, 0.5002], ["O", 0.6252, 0.598, 0.9821], ["O", 0.1461, 0.6338, 0.4126], ["Al", 0.641, 0.9058, 0.4712], ["O", 0.1419, 0.5743, 0.8247], ["O", 0.7005, 0.5914, 0.5065], ["Al", 0.8681, 0.2955, 0.4836], ["P", 0.1381, 0.2287, 0.7974], ["O", 0.0134, 0.2777, 0.6898], ["O", 0.0593, 0.4438, 0.7393], ["P", 0.5626, 0.1064, 0.5848], ["O", 0.2532, 0.6736, 0.5689], ["O", 0.1735, 0.3687, 0.9503], ["P", 0.3564, 0.665, 0.9349], ["O", 0.1946, 0.2524, 0.4489], ["O", 0.0775, 0.7751, 0.9572], ["O", 0.8445, 0.4388, 0.8012], ["P", 0.5207, 0.1228, 0.853], ["Al", 0.0633, 0.6013, 0.7348], ["O", 0.7325, 0.6514, 0.7905], ["P", 0.5211, 0.5333, 0.7505], ["O", 0.8895, 0.8378, 0.4105]]}, "structure_after_r2scan": {"lattice_angstrom": [[11.229, 0.0, 0.0], [0.0, 11.229, 0.0], [0.0, 0.0, 34.825]], "sites_fractional": [["Ge", 0.9685, 0.9639, 0.403], ["Ge", 0.2703, 0.2804, 0.4023], ["Ge", 0.0084, 0.5242, 0.4022], ["Ge", 0.2408, 0.7406, 0.3927], ["Ge", 0.5334, 0.0301, 0.4028], ["Ge", 0.7385, 0.2403, 0.3992], ["Ge", 0.4969, 0.4725, 0.4003], ["Ge", 0.7513, 0.7629, 0.4031], ["Ge", 0.3694, 0.1201, 0.3663], ["Ge", 0.3873, 0.6202, 0.3615], ["Ge", 0.8706, 0.1145, 0.3628], ["Ge", 0.857, 0.6192, 0.3632], ["Si", 0.1241, 0.3823, 0.3634], ["Si", 0.119, 0.8792, 0.3608], ["Si", 0.6276, 0.3697, 0.3585], ["Si", 0.6319, 0.8876, 0.3612], ["Si", 0.2479, 0.9998, 0.3232], ["Si", 0.2506, 0.5014, 0.3227], ["Si", 0.752, 0.9999, 0.3203], ["Si", 0.7452, 0.4945, 0.321], ["Ge", 0.0011, 0.2488, 0.3246], ["Ge", 0.9938, 0.7473, 0.3231], ["Ge", 0.4959, 0.2447, 0.3226], ["Ge", 0.5065, 0.7559, 0.3229], ["Ge", 0.1264, 0.1236, 0.2821], ["Ge", 0.3736, 0.3764, 0.2821], ["Ge", 0.1264, 0.6236, 0.2821], ["Ge", 0.3736, 0.8764, 0.2821], ["Ge", 0.6264, 0.1236, 0.2821], ["Ge", 0.8736, 0.3764, 0.2821], ["Ge", 0.6264, 0.6236, 0.2821], ["Ge", 0.8736, 0.8764, 0.2821], ["Ge", 0.0014, 0.9986, 0.2409], ["Ge", 0.2486, 0.2514, 0.2409], ["Ge", 0.0014, 0.4986, 0.2409], ["Ge", 0.2486, 0.7514, 0.2409], ["Ge", 0.5014, 0.9986, 0.2409], ["Ge", 0.7486, 0.2514, 0.2409], ["Ge", 0.5014, 0.4986, 0.2409], ["Ge", 0.7486, 0.7514, 0.2409], ["Ge", 0.3736, 0.1236, 0.2006], ["Ge", 0.3736, 0.6236, 0.2006], ["Ge", 0.8736, 0.1236, 0.2006], ["Ge", 0.8736, 0.6236, 0.2006], ["Si", 0.1264, 0.3764, 0.2006], ["Si", 0.1264, 0.8764, 0.2006], ["Si", 0.6264, 0.3764, 0.2006], ["Si", 0.6264, 0.8764, 0.2006], ["Si", 0.2486, 0.9986, 0.1612], ["Si", 0.2486, 0.4986, 0.1612], ["Si", 0.7486, 0.9986, 0.1612], ["Si", 0.7486, 0.4986, 0.1612], ["Ge", 0.0014, 0.2514, 0.1612], ["Ge", 0.0014, 0.7514, 0.1612], ["Ge", 0.5014, 0.2514, 0.1612], ["Ge", 0.5014, 0.7514, 0.1612], ["Ge", 0.1264, 0.1236, 0.1209], ["Ge", 0.3736, 0.3764, 0.1209], ["Ge", 0.1264, 0.6236, 0.1209], ["Ge", 0.3736, 0.8764, 0.1209], ["Ge", 0.6264, 0.1236, 0.1209], ["Ge", 0.8736, 0.3764, 0.1209], ["Ge", 0.6264, 0.6236, 0.1209], ["Ge", 0.8736, 0.8764, 0.1209], ["Ge", 0.0045, 0.9994, 0.083], ["Ge", 0.2509, 0.2503, 0.0771], ["Ge", 0.9982, 0.5049, 0.0774], ["Ge", 0.2531, 0.7476, 0.0792], ["Ge", 0.5007, 0.9985, 0.0761], ["Ge", 0.7473, 0.2529, 0.0812], ["Ge", 0.4932, 0.5025, 0.0829], ["Ge", 0.7482, 0.7527, 0.0775], ["Ge", 0.3744, 0.1219, 0.0317], ["Ge", 0.3537, 0.5977, 0.0397], ["Ge", 0.8534, 0.1, 0.046], ["Ge", 0.8661, 0.6241, 0.0332], ["Si", 0.1233, 0.3797, 0.0377], ["Si", 0.136, 0.8866, 0.0422], ["Si", 0.616, 0.3805, 0.0453], ["Si", 0.6288, 0.8767, 0.0345], ["Si", 0.2145, 0.0226, 0.9956], ["Si", 0.2526, 0.4583, 0.9881], ["Si", 0.7562, 0.9848, 0.9911], ["Si", 0.7095, 0.5041, 0.001], ["Ge", 0.0037, 0.2159, 0.0131], ["Ge", 0.9814, 0.8018, 0.0057], ["Ge", 0.4865, 0.2832, 0.9979], ["Ge", 0.5099, 0.7082, 0.0074], ["O", 0.8835, 0.2901, 0.7541], ["O", 0.2807, 0.1792, 0.5927], ["O", 0.0308, 0.3016, 0.4859], ["O", 0.5126, 0.0671, 0.5443], ["Al", 0.7259, 0.2855, 0.8655], ["Al", 0.1839, 0.9633, 0.827], ["P", 0.4561, 0.921, 0.8096], ["O", 0.372, 0.498, 0.8322], ["Al", 0.8823, 0.7811, 0.856], ["O", 0.7958, 0.3699, 0.5128], ["O", 0.659, 0.9772, 0.5895], ["O", 0.2573, 0.7489, 0.9122], ["O", 0.0203, 0.2935, 0.9032], ["O", 0.371, 0.3812, 0.9811], ["O", 0.9931, 0.3041, 0.8153], ["O", 0.2057, 0.4381, 0.4781], ["O", 0.777, 0.8715, 0.8798], ["O", 0.3163, 0.9705, 0.5642], ["O", 0.5617, 0.2685, 0.9536], ["O", 0.2321, 0.6785, 0.4854], ["O", 0.4401, 0.2428, 0.8318], ["O", 0.2852, 0.8237, 0.4347], ["P", 0.8619, 0.3236, 0.7973], ["Al", 0.9588, 0.7039, 0.9285], ["O", 0.0627, 0.6521, 0.6881], ["O", 0.9051, 0.6705, 0.7515], ["P", 0.162, 0.5707, 0.5801], ["O", 0.475, 0.8227, 0.8387], ["O", 0.1263, 0.8078, 0.6395], ["Al", 0.6831, 0.5285, 0.8184], ["O", 0.8338, 0.5196, 0.5632], ["O", 0.4587, 0.0565, 0.6137], ["P", 0.1523, 0.3296, 0.9143], ["O", 0.8692, 0.8082, 0.8066], ["O", 0.4264, 0.6057, 0.9102], ["O", 0.8133, 0.7475, 0.9377], ["O", 0.3462, 0.7783, 0.6317], ["O", 0.267, 0.8692, 0.6939], ["O", 0.2229, 0.2588, 0.5193], ["P", 0.7252, 0.8354, 0.9192], ["O", 0.3864, 0.4867, 0.7376], ["P", 0.0652, 0.684, 0.6459], ["O", 0.7781, 0.7535, 0.5725], ["P", 0.8124, 0.742, 0.7729], ["O", 0.5844, 0.5109, 0.4389], ["O", 0.2586, 0.5791, 0.9576], ["O", 0.8276, 0.3043, 0.4345], ["O", 0.4471, 0.6984, 0.4623], ["O", 0.1464, 0.5862, 0.6267], ["O", 0.108, 0.8271, 0.815], ["O", 0.8276, 0.6257, 0.8584], ["P", 0.2594, 0.8603, 0.6522], ["O", 0.1878, 0.4218, 0.8847], ["O", 0.1275, 0.1153, 0.8131], ["Al", 0.279, 0.3107, 0.5628], ["O", 0.7275, 0.1229, 0.9817], ["O", 0.2896, 0.7171, 0.8221], ["O", 0.4981, 0.8064, 0.571], ["Al", 0.6601, 0.8417, 0.5629], ["O", 0.0981, 0.2446, 0.755], ["O", 0.5256, 0.037, 0.8243], ["O", 0.9288, 0.242, 0.9652], ["O", 0.631, 0.4362, 0.5555], ["O", 0.7657, 0.98, 0.4563], ["O", 0.4065, 0.0855, 0.8831], ["P", 0.4995, 0.4864, 0.5543], ["Al", 0.4865, 0.3918, 0.8233], ["O", 0.1516, 0.676, 0.7642], ["O", 0.3263, 0.9629, 0.806], ["Al", 0.7161, 0.2582, 0.9587], ["O", 0.8604, 0.1336, 0.4971], ["O", 0.9447, 0.6837, 0.6273], ["O", 0.622, 0.2029, 0.5931], ["Al", 0.1422, 0.5722, 0.4634], ["P", 0.0047, 0.3279, 0.7302], ["O", 0.7876, 0.2348, 0.8192], ["O", 0.4093, 0.7505, 0.9649], ["O", 0.518, 0.9524, 0.4455], ["P", 0.8783, 0.0065, 0.4818], ["O", 0.5731, 0.6122, 0.8487], ["Al", 0.434, 0.6625, 0.8297], ["P", 0.9342, 0.1964, 0.9239], ["O", 0.4852, 0.5554, 0.5173], ["O", 0.8883, 0.9193, 0.9881], ["O", 0.5629, 0.4672, 0.7822], ["O", 0.9851, 0.0191, 0.4507], ["O", 0.5762, 0.6219, 0.7252], ["O", 0.0473, 0.6169, 0.5626], ["Al", 0.892, 0.6573, 0.5781], ["O", 0.9943, 0.5292, 0.4525], ["O", 0.6041, 0.8716, 0.5157], ["P", 0.1651, 0.703, 0.8069], ["Al", 0.2188, 0.4682, 0.8383], ["O", 0.6073, 0.7714, 0.9128], ["O", 0.0084, 0.7847, 0.8873], ["O", 0.8005, 0.2272, 0.911], ["P", 0.1644, 0.3085, 0.4831], ["O", 0.6121, 0.1727, 0.8724], ["O", 0.9008, 0.9147, 0.5109], ["O", 0.7048, 0.5385, 0.9106], ["Al", 0.4029, 0.7028, 0.5906], ["O", 0.1863, 0.9654, 0.8778], ["O", 0.837, 0.4077, 0.8728], ["P", 0.7471, 0.4789, 0.5324], ["O", 0.2058, 0.33, 0.8122], ["Al", 0.4513, 0.9196, 0.5355], ["O", 0.4681, 0.6633, 0.7793], ["Al", 0.1398, 0.856, 0.916], ["P", 0.8267, 0.5283, 0.8913], ["P", 0.3328, 0.7632, 0.4723], ["O", 0.255, 0.9897, 0.6324], ["O", 0.4826, 0.5663, 0.5899], ["O", 0.6759, 0.7453, 0.4489], ["O", 0.3817, 0.3785, 0.4184], ["O", 0.6129, 0.1603, 0.4169], ["P", 0.3289, 0.0523, 0.5981], ["O", 0.2265, 0.2166, 0.9108], ["O", 0.6271, 0.3952, 0.8455], ["Al", 0.59, 0.7542, 0.7564], ["O", 0.5145, 0.8893, 0.7715], ["Al", 0.5795, 0.625, 0.8994], ["O", 0.7355, 0.8196, 0.7468], ["O", 0.9332, 0.5533, 0.9178], ["O", 0.186, 0.4383, 0.5754], ["O", 0.1166, 0.1262, 0.9902], ["Al", 0.5801, 0.6145, 0.4757], ["O", 0.4181, 0.3783, 0.5575], ["O", 0.9731, 0.0758, 0.9139], ["O", 0.7031, 0.9396, 0.9458], ["O", 0.7597, 0.4036, 0.9721], ["Al", 0.2677, 0.0679, 0.9069], ["O", 0.2309, 0.9777, 0.9484], ["O", 0.3511, 0.8589, 0.5019], ["O", 0.6117, 0.6012, 0.9835], ["O", 0.1498, 0.6208, 0.4131], ["Al", 0.6425, 0.8921, 0.4684], ["O", 0.1178, 0.5893, 0.8281], ["O", 0.7109, 0.5772, 0.5049], ["Al", 0.8763, 0.2792, 0.4812], ["P", 0.1118, 0.2427, 0.7997], ["O", 0.9995, 0.2932, 0.6905], ["O", 0.0324, 0.4556, 0.7426], ["P", 0.5771, 0.0855, 0.5832], ["O", 0.2669, 0.6494, 0.57], ["O", 0.1555, 0.3823, 0.9541], ["P", 0.3386, 0.672, 0.9371], ["O", 0.2081, 0.2333, 0.4482], ["O", 0.0608, 0.7787, 0.9572], ["O", 0.818, 0.4498, 0.7987], ["P", 0.4949, 0.1386, 0.8546], ["Al", 0.0407, 0.612, 0.7354], ["O", 0.7094, 0.6616, 0.7894], ["P", 0.4906, 0.5507, 0.7514], ["O", 0.8965, 0.8248, 0.4107]]}, "definitions": "The barrier for holes is the channel's valence edge less the insulator's, and that for electrons is the insulator's conduction edge less the channel's. By our own rule, the glass's valence edge passes over one filled level for every 20 anions, which in oxides usually puts it 0.2 to 0.7 eV under the highest, and with nitrogen can put it further. Its conduction edge passes over up to as many empty levels that are spread over fewer than ten atoms.", "run_times": ["r²SCAN and HSE06 on the channel's crystal in our DFT code (8 atoms): 227 s on 16 vCPUs (AMD EPYC).", "melt, quench and vibrations of the glass with PET-MAD, 6 runs (114 atoms): 1,860 to 2,666 s each on 4 vCPUs (AMD EPYC, Intel Xeon).", "r²SCAN relaxation of the glass in our DFT code, 6 runs (114 atoms): 264 to 468 s each on 16 vCPUs (AMD EPYC, Intel Xeon).", "levels of the glass in our DFT code, once with HSE06 and twice with dielectric-dependent PBE0, 6 runs (114 atoms): 201 to 422 s each on 16 vCPUs (AMD EPYC).", "melt and quench of the insulator on the channel with PET-MAD, 10 runs (242 atoms): 917 to 1,650 s each on 16 vCPUs (AMD EPYC).", "r²SCAN relaxation of the stack in our DFT code, 10 runs (242 atoms): 209 to 518 s each on 16 vCPUs (AMD EPYC, Intel Xeon)."]}